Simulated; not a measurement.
{"formula": "Mg3RhBi", "space_group": "Pm", "property": "plasma frequency and Fermi velocity", "method": {"name": "r²SCAN", "program": "The DFT code and BoltzTraP2 26.3.1", "known_error": "In our tests on 28 metals, its plasma frequencies missed the measured ones by 13% in the median and were mostly too high, most of all in the magnets Fe and FeSn, at 1.7 and 2.6 times the measured."}, "notes": ["BoltzTraP2 interpolated the bands from 704 irreducible k-points. The sums over the Fermi surface are at 300 K, without spin–orbit coupling. The plasma frequency is Drude's, unscreened. All electrons are taken to have one mean free path λ, which isn't calculated. Correlations that make electrons heavier are left out."], "values": {"plasma_frequency_eV": 3.48, "rms_fermi_velocity_1e5_m_per_s": 5.55, "resistivity_times_mean_free_path_1e-16_ohm_m2": 24.8, "lowest_plasma_frequency_eV": 2.03, "highest_plasma_frequency_eV": 4.63, "resistivity_times_mean_free_path_along_best_axis_1e-16_ohm_m2": 15.5, "resistivity_times_mean_free_path_along_worst_axis_1e-16_ohm_m2": 56.0}, "structure": {"cell": {"a": 5.503, "b": 4.559, "c": 8.769, "beta": 104.68}, "sites": [["Mg", "1a", 0, 0, 0], ["Mg", "1a", 0.1431, 0, 0.4974], ["Mg", "1a", 0.4652, 0, 0.8518], ["Mg", "1a", 0.6126, 0, 0.3422], ["Mg", "1b", 0.0933, 0.5, 0.743], ["Mg", "1b", 0.3993, 0.5, 0.0833], ["Rh", "1a", 0.8311, 0, 0.6791], ["Rh", "1b", 0.7437, 0.5, 0.9097], ["Bi", "1b", 0.5405, 0.5, 0.5918], ["Bi", "1b", 0.9461, 0.5, 0.2383]], "relaxed_in": "r²SCAN", "starting_structure": "a calculated one from the Alexandria database"}, "ground_state": {"method": "r²SCAN", "program": "dft", "energy_above_hull_meV_per_atom": 136, "magnetic_order": "none"}, "notes_on_the_results": {"notes": ["The plasma frequency is 4.63 eV along b, 3.28 along a and 2.03 normal to the ab plane, with a root mean square of 3.48. On their own k-mesh, these sums have 0.32 states per eV and atom at the Fermi level.", "The resistivity times λ is 15.5 × 10⁻¹⁶ Ω m² along b, 25.7 along a and 56.0 normal to the ab plane, with a harmonic mean of 24.8."]}, "run_times": {"this_property": ["r²SCAN single point with band energies, 5 runs (10 atoms, 240 k-points): from 19 s (bands at 104 k-points) to 69 s (bands at 320 k-points) on 16 vCPUs (Intel Xeon), summing to 3.5 min.", "BoltzTraP2, band interpolation and Boltzmann transport, 3 runs (10 atoms): from 3 s (4 bands, 104 irreducible k-points) to 8 s (5 bands, 704 irreducible k-points) on 4 vCPUs (AMD EPYC), summing to 15 s.", "Together these used 58 vCPU-minutes."]}}